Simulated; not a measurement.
{"formula": "Tl3Sr2PaSe6", "space_group": "C2/m", "property": "relaxed structure and formation energy", "method": {"name": "r²SCAN+rVV10", "program": "dft", "known_error": "On compounds of Pa to Cm in our tests, with or without rVV10, it missed over 50 measured formation enthalpies by 0.07 to 0.08 eV per atom and 147 volumes by 2.2% on average. Its competing phases and elements may have used any of our builds. Put on one zero, their energies agreed within 0.13 meV per atom in nine of ten, but about one magnetic run in fifty ended in another state."}, "notes": ["A learned potential took the relaxation's first steps, and DFT finished it. No distortion of lower symmetry was looked for, except any that an order of spins or orbitals brings, so the crystal may be unstable against one.", "The values with spin–orbit coupling rest on a further run, with no atom moved. All the others leave it out. With Pa to Cm we haven't tested the coupling's effect on the formation energy against measurement, and it can differ much between functionals and between programs.", "The hull is built from a list of measured and predicted phases of these elements, in the same method. Most of those were relaxed by a learned potential and then loosely by DFT, which in a few left the potential's cell as it was.", "In our tests the cohesive energies of Th to Cm missed by up to 1 eV per atom.", "Without spin–orbit coupling, which lowers free atoms of Tl, Pb, Bi and Po, the cohesive energy is too high.", "A label such as Tl1 counts that element's sites, in the structure's order.", "Our list of phases has no other structure of this formula, so none was compared.", "Few compounds of Pa have been made, so a missing competing phase is likelier than usual.", "Protactinium has no stable isotope, so this crystal is radioactive.", "The gap in r²SCAN+rVV10 is typically 20 to 30% too narrow, by our tests.", "With spin–orbit coupling a gap in r²SCAN+rVV10 is usually too narrow, so it needn't be nearer the real one than the gap without."], "structure": {"cell": {"a": 7.555, "b": 13.004, "c": 7.952, "beta": 108.09}, "sites": [["Tl", "2a", 0, 0, 0], ["Tl", "4g", 0, 0.3299, 0], ["Sr", "4h", 0, 0.1657, 0.5], ["Pa", "2d", 0, 0.5, 0.5], ["Se", "4i", 0.2716, 0, 0.7206], ["Se", "8j", 0.2215, 0.3491, 0.7112]], "relaxed_in": "r²SCAN+rVV10", "before_relaxation": {"source": "a calculated one from the Alexandria database", "space_group": "C2/m", "cell": {"a": 7.641, "b": 13.184, "c": 8.06, "beta": 108.18}, "sites": [["Tl", "2a", 0, 0, 0], ["Tl", "4g", 0, 0.333, 0], ["Sr", "4h", 0, 0.1663, 0.5], ["Pa", "2d", 0, 0.5, 0.5], ["Se", "4i", 0.2713, 0, 0.7167], ["Se", "8j", 0.2205, 0.3499, 0.7093]]}}, "values": {"formation_energy_eV_per_atom": -1.459, "energy_above_hull_meV_per_atom": 0, "cohesive_energy_eV_per_atom": 4.29, "band_gap_eV": 1.42, "gap_is_direct": false, "least_direct_gap_eV": 1.48, "density_g_per_cm3": 6.68, "volume_Å3_per_atom": 30.95, "magnetic_order": "none", "formation_energy_with_spin_orbit_eV_per_atom": -1.429, "band_gap_with_spin_orbit_eV": 1.29, "least_direct_gap_with_spin_orbit_eV": 1.29, "dimensions_of_bonding": 3, "is_polar": false, "nearest_neighbours_Å": {"Pa–Se": 2.78, "Sr–Se": 3.08, "Tl–Se": 3.23}, "neighbours": {"Tl1": "6 Se (4 at 3.25 and 2 at 3.46 Å) [TlSe₆ octahedron, angles 74 to 106°]", "Tl2": "6 Se (2 at 3.23, 2 at 3.24 and 2 at 3.48 Å) [TlSe₆ octahedron, angles 75 to 100°]", "Sr": "6 Se (2 at 3.08, 2 at 3.09 and 2 at 3.11 Å) [SrSe₆ octahedron, angles 79 to 96°]", "Pa": "6 Se (4 at 2.78 and 2 at 2.82 Å) [PaSe₆ octahedron]", "Se1": "1 Pa at 2.82 Å, 2 Sr at 3.11 Å and 3 Tl (2 at 3.23 and 1 at 3.46 Å)", "Se2": "1 Pa at 2.78 Å, 2 Sr at 3.08 and 3.09 Å and 3 Tl (1 at 3.24, 1 at 3.25 and 1 at 3.48 Å)"}, "lowest_mixture_of_other_formulas": [{"formula": "Tl3PaSe4", "space_group": "Cmmm", "share_of_atoms": 0.667, "formation_energy_eV_per_atom": -0.936, "structure_is_from": "Alexandria"}, {"formula": "SrSe", "space_group": "Fm-3m", "share_of_atoms": 0.333, "formation_energy_eV_per_atom": -2.388, "structure_is_from": "the Materials Project"}], "energy_above_that_mixture_meV_per_atom": -39}, "notes_on_the_results": {"notes": ["Through its 6 Se, each Tl shares edges with 6 Tl, 4 Sr and 2 Pa, and corners with 4 Sr and 2 Pa. Through its 6 Se, Sr shares edges with 6 Tl, 3 Sr and 3 Pa, and corners with 6 Tl. Through its 6 Se, Pa shares edges with 6 Tl and 6 Sr, and corners with 6 Tl.", "The formation energy is relative to hcp Tl, fcc Sr (ferromagnetic in r²SCAN+rVV10, unlike the real metal; the moments lower that metal by about 8 meV per Sr atom), tetragonal Pa and trigonal Se.", "No moments survive from a start with parallel spins.", "The band gap is indirect, from the zone-boundary point k = (0, 0, 0.5) to the zone-boundary point k = (0, 1, 0.5). The least direct gap lies at the zone-boundary point k = (0, 0, 0.5). Here k is in the reciprocal axes of the conventional cell."]}, "run_times": {"relaxation_and_ground_state": ["The learned potential PET-MAD, first guess at the structure, which DFT may not use (12 atoms): 16 s on 4 vCPUs (Intel Xeon).", "r²SCAN+rVV10 single point, 2 runs (12 atoms, 3×3×3 k-mesh): 23 s and 38 s (spin-polarised) on 4 vCPUs (Intel Xeon).", "r²SCAN+rVV10 relaxation, 2 runs (12 atoms): 9 s (3×3×3 k-mesh, 7 steps) and 12 s (96 k-points, 2 steps) on 16 vCPUs (AMD EPYC).", "r²SCAN+rVV10 single point with band energies, 2 runs (12 atoms, 3×3×3 k-mesh): 5 s (bands at 32 k-points) and 11 s (bands at 70 k-points) on 16 vCPUs (AMD EPYC).", "r²SCAN+rVV10+SOC single point with band energies, 2 runs (12 atoms, 3×3×3 k-mesh): 12 s (with a search for the band edges over many further k-points) and 16 s (bands at 11 k-points) on 16 vCPUs.", "Together these used 22 vCPU-minutes."]}}